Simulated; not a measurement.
{"formula": "Rh2(SO4)3", "space_group": "R-3", "property": "electronic permittivity and Born charges", "method": {"name": "HSE06 perturbation theory, with the ions held, on the structure from r²SCAN", "program": "dft", "known_error": "In our tests of HSE06 on 19 crystals without moments, the electronic permittivity was typically 2% from the measured one, and at worst 35% too low."}, "notes": ["The indices and the reflectance, at normal incidence, hold well below the gap and above the vibrations, and the polarisability is by Clausius and Mossotti's relation. A single permittivity is a mean over directions, and the single index and the reflectance follow from the mean electronic permittivity. The principal indices are listed lowest first, and the birefringence is their spread.", "Tensors have x along a and y in the plane of a and b, and a Born tensor is that of the atom at its site's listed position, with a row for each direction of the field. An element's sites are numbered in the structure's order.", "The structure's stability wasn't tested in HSE06.", "The remaining notes are on the crystal's structure and ground state.", "In our tests on compounds of Rh, Ir, Pd, Pt or Au with oxygen or a halogen, the gap in r²SCAN was typically 30 to 50% narrower than HSE06's, which may itself be too wide."], "structure": {"cell": {"a": 8.128, "c": 22.187}, "sites": [["Rh", "6c", 0, 0, 0.1432], ["Rh", "6c", 0, 0, 0.346], ["S", "18f", 0.0021, 0.2933, 0.7495], ["O", "18f", 0.0021, 0.7873, 0.1909], ["O", "18f", 0.0529, 0.2163, 0.0869], ["O", "18f", 0.0976, 0.2357, 0.3999], ["O", "18f", 0.0963, 0.5279, 0.3701]], "relaxed_in": "r²SCAN", "starting_structure": "a calculated one from the Materials Cloud three-dimensional crystals database, as copied in the data set Massive Atomic Diversity"}, "values": {"electronic_permittivity": 3.59, "refractive_index": 1.89, "principal_refractive_indices": [1.888, 1.898, 1.898], "birefringence": 0.01, "reflectance_below_the_gap": 0.095, "electronic_polarisability_Å3_per_formula_unit": 23.4, "electronic_permittivity_tensor": [[3.6, 0, 0], [0, 3.6, 0], [0, 0, 3.56]], "born_charges_e": [{"site": "Rh1", "mean": 3.3, "tensor": [[3.21, -0.27, 0], [0.27, 3.21, 0], [0, 0, 3.48]]}, {"site": "Rh2", "mean": 3.34, "tensor": [[3.41, -0.11, 0], [0.11, 3.41, 0], [0, 0, 3.19]]}, {"site": "S", "mean": 4.69, "tensor": [[4.62, 1.05, 0.41], [-1.5, 4.62, -0.14], [0.24, 1.39, 4.83]]}, {"site": "O1", "mean": -1.75, "tensor": [[-1.07, 0.38, -0.86], [0.62, -1.64, 1.4], [-0.6, 0.74, -2.55]]}, {"site": "O2", "mean": -1.75, "tensor": [[-2.05, 0.88, -0.32], [1.42, -1.94, 0.66], [-0.92, 0.91, -1.26]]}, {"site": "O3", "mean": -1.77, "tensor": [[-1.45, 0.53, 0.33], [1.38, -2.6, -0.82], [0.99, -1.09, -1.26]]}, {"site": "O4", "mean": -1.63, "tensor": [[-0.93, -0.74, 0.72], [-0.07, -1.98, 1.11], [0.31, 1.22, -1.98]]}]}, "ground_state": {"method": "r²SCAN", "program": "dft", "energy_above_hull_meV_per_atom": 0, "magnetic_order": "none"}, "run_times": {"this_property": ["HSE06 single point (34 atoms, 16 k-points): 32 s on 16 vCPUs (AMD EPYC).", "HSE06 DFPT permittivity and Born charges with their ground state (34 atoms, 16 k-points): 9.1 min on 32 vCPUs (AMD EPYC).", "Together these used 5.0 vCPU-hours."]}}